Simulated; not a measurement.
{"conductor": "ZrSi2 (C49)", "space_group": "Cmcm (63)", "shape": "a free-standing (010) film with both faces ending in Si that, as cut, lies 2.14 Å above the next layer, of Zr", "atoms_in_the_bare_cut's_repeat": "Zr2Si6", "nominal_thickness_nm_at_r²SCAN's_lattice": 0.99, "series": ["The (010) films of ZrSi2 (C49) with both faces ending in Si that, as cut, lies 2.14 Å above the next layer, of Zr", "Conductors' bare films of about 1.15 nm in thickness"], "about": "The ballistic conductance counts the channels that are open along the current, with the atoms at rest. It's the most that this perfect periodic structure could pass, with ideal contacts, and isn't a resistivity: a real line conducts far less once it's longer than a mean free path, and roughness can scatter its surface's states most.", "method": "Plane-wave PAW DFT in VASP, in r²SCAN, PBEsol, RPBE and PBEsol+SOC, at 450 eV, with the datasets Si and Zr_sv, about 15 Å of vacuum and no dipole correction. The structure is r²SCAN's, and in PBEsol and RPBE it's scaled evenly to that method's own bulk volume, without being relaxed again. PBEsol+SOC adds spin–orbit coupling to PBEsol's converged potential, without further self-consistency. The self-consistent run, which gives the work function, has a Gaussian smearing of 0.06 eV, and k-points that span 60 Å or more. In its fixed potential we took the bands and their slopes at 1193 k-points in r²SCAN, on a mesh that is 3 times as fine near the Fermi level. Our own script then continued each level linearly across its cell of that mesh, found the chemical potential at 300 K, and averaged the number of open channels over the electrons' energies. The bulk's values are calculated likewise, along the same direction. The nominal thickness is that of a layer that holds the conductor's atoms at the bulk's mean volume for an atom. The excess energy is at 0 K, over as much of the bulk crystal as its atoms make, with the rest as diamond Si. That is a lower bound, as the conductor may form a richer compound before it can stand beside that element. 1 fΩ m² is 10⁻¹⁵ Ω m², and one quantum is 77.5 µS.", "structure_found_by": "It's a flat cut through the crystal. It keeps r²SCAN's bulk lattice along its plane, in the shortest repeat. PBEsol relaxed all its atoms, both as cut and from a shaken start with no symmetry. The shaken one ended no lower, to within 5 meV, so r²SCAN then relaxed the other. Longer repeats and other packings weren't searched, so it needn't be the lowest form, and a real film might reconstruct or break up. r²SCAN's relaxation has 0.1 eV of smearing, and k-points that span 40 Å or more. With those it also tried a start with parallel moments and one with mixed signs. No moment of 0.1 μB stayed that lowers the cell by 3 meV, so the final runs start with no spin.", "tests": "Our sums gave free electrons' exact conductance within 1% in one, two and three dimensions, but they can miscount at a node or a small gap, usually upwards, unless the mesh there is very fine. Several metals' bulk conductances are within about 1% of those that a second code, our DFT code, gave by another method, and CoSi's and CuAl2's within 3%. A finer mesh moved most tested bulks' by at most about 1%. In seven films, of Cu, Ru, Mo, NiAl, MoP, CoSi and NbAs, a cutoff of 600 eV, 5 Å more vacuum, denser k-points or a finer mesh for the bands moved r²SCAN's conductance by at most 1.1%, its excess energy by 0.4% and its work function by 0.03 eV (0.7%). ", "lab_check": "The conductance hasn't been checked against measurements. The work functions missed our check, on 24 clean faces of ten elements, in films of 1.5 nm or more, against Derry, Kern and Worth's recommended values (as arXiv:1902.07811 quotes them). On average r²SCAN's were 0.28 eV (5.9%) off, PBEsol's 0.20 eV (4.2%) and RPBE's 0.41 eV (8.7%), mostly too low, where our mark was 5%. Their changes between faces were 38 to 43% off, against a mark of 35%, though about 89% had the right sign.", "results": {"r²SCAN": {"ballistic_conductance_along": {"[001]": {"in_quanta_of_2e2_over_h_per_nm_of_width": 10.6, "per_area_of_the_cross_section_per_fOhm_m2": 0.826, "the_bulk's_per_fOhm_m2": 0.374, "over_the_bulk's": 2.21, "quanta_with_the_chemical_potential_shifted_by_eV": {"-0.2": 10.5, "-0.1": 11.3, "+0.1": 9.14, "+0.2": 7.68}, "conductivity_over_the_bulk's_if_all_states_had_one_lifetime": 1.5}, "[100]": {"in_quanta_of_2e2_over_h_per_nm_of_width": 11.4, "per_area_of_the_cross_section_per_fOhm_m2": 0.892, "the_bulk's_per_fOhm_m2": 0.332, "over_the_bulk's": 2.69, "quanta_with_the_chemical_potential_shifted_by_eV": {"-0.2": 11.1, "-0.1": 11.3, "+0.1": 10.4, "+0.2": 8.82}, "conductivity_over_the_bulk's_if_all_states_had_one_lifetime": 1.71}}, "density_of_states_at_the_chemical_potential_per_eV_and_atom_of_the_conductor": 0.869, "the_bulk's_density_of_states": 0.206, "work_function_eV": 5.4, "excess_energy_eV_per_atom": 0.457, "excess_energy_per_nominal_surface_J_m2": 2.17}, "PBEsol": {"lengths_scaled_by": 0.9918, "ballistic_conductance_along": {"[001]": {"in_quanta_of_2e2_over_h_per_nm_of_width": 10.4, "per_area_of_the_cross_section_per_fOhm_m2": 0.823, "the_bulk's_per_fOhm_m2": 0.377, "over_the_bulk's": 2.18, "quanta_with_the_chemical_potential_shifted_by_eV": {"-0.2": 10.7, "-0.1": 11.3, "+0.1": 8.85, "+0.2": 7.49}, "conductivity_over_the_bulk's_if_all_states_had_one_lifetime": 1.44}, "[100]": {"in_quanta_of_2e2_over_h_per_nm_of_width": 11.5, "per_area_of_the_cross_section_per_fOhm_m2": 0.906, "the_bulk's_per_fOhm_m2": 0.34, "over_the_bulk's": 2.66, "quanta_with_the_chemical_potential_shifted_by_eV": {"-0.2": 11.5, "-0.1": 11.6, "+0.1": 10.2, "+0.2": 8.62}, "conductivity_over_the_bulk's_if_all_states_had_one_lifetime": 1.62}}, "density_of_states_at_the_chemical_potential_per_eV_and_atom_of_the_conductor": 0.953, "the_bulk's_density_of_states": 0.217, "work_function_eV": 5.31, "excess_energy_eV_per_atom": 0.406, "excess_energy_per_nominal_surface_J_m2": 1.96}, "RPBE": {"lengths_scaled_by": 1.0066, "ballistic_conductance_along": {"[001]": {"in_quanta_of_2e2_over_h_per_nm_of_width": 10.6, "per_area_of_the_cross_section_per_fOhm_m2": 0.821, "the_bulk's_per_fOhm_m2": 0.381, "over_the_bulk's": 2.16, "quanta_with_the_chemical_potential_shifted_by_eV": {"-0.2": 10.3, "-0.1": 11.2, "+0.1": 9.14, "+0.2": 7.81}, "conductivity_over_the_bulk's_if_all_states_had_one_lifetime": 1.47}, "[100]": {"in_quanta_of_2e2_over_h_per_nm_of_width": 11.5, "per_area_of_the_cross_section_per_fOhm_m2": 0.893, "the_bulk's_per_fOhm_m2": 0.341, "over_the_bulk's": 2.62, "quanta_with_the_chemical_potential_shifted_by_eV": {"-0.2": 11.2, "-0.1": 11.4, "+0.1": 10.4, "+0.2": 8.9}, "conductivity_over_the_bulk's_if_all_states_had_one_lifetime": 1.66}}, "density_of_states_at_the_chemical_potential_per_eV_and_atom_of_the_conductor": 0.979, "the_bulk's_density_of_states": 0.232, "work_function_eV": 5.19, "excess_energy_eV_per_atom": 0.386, "excess_energy_per_nominal_surface_J_m2": 1.81}, "PBEsol+SOC": {"lengths_scaled_by": 0.9918, "ballistic_conductance_along": {"[001]": {"in_quanta_of_2e2_over_h_per_nm_of_width": 10.1, "per_area_of_the_cross_section_per_fOhm_m2": 0.794, "the_bulk's_per_fOhm_m2": 0.377, "over_the_bulk's": 2.11, "quanta_with_the_chemical_potential_shifted_by_eV": {"-0.2": 10.5, "-0.1": 11.1, "+0.1": 8.54, "+0.2": 7.17}, "conductivity_over_the_bulk's_if_all_states_had_one_lifetime": 1.36}, "[100]": {"in_quanta_of_2e2_over_h_per_nm_of_width": 11.1, "per_area_of_the_cross_section_per_fOhm_m2": 0.874, "the_bulk's_per_fOhm_m2": 0.34, "over_the_bulk's": 2.57, "quanta_with_the_chemical_potential_shifted_by_eV": {"-0.2": 11.4, "-0.1": 11.4, "+0.1": 9.73, "+0.2": 8.14}, "conductivity_over_the_bulk's_if_all_states_had_one_lifetime": 1.51}}, "density_of_states_at_the_chemical_potential_per_eV_and_atom_of_the_conductor": 0.948, "the_bulk's_density_of_states": 0.218}}, "agreement_on_the_conductance_per_area": {"[001]": {"range_across_methods_as_percent_of_their_mean": 4, "it_is": "above the bulk's in every method"}, "[100]": {"range_across_methods_as_percent_of_their_mean": 4, "it_is": "above the bulk's in every method"}}, "inside_the_film": {"about": "In r²SCAN. The shares of the conductance along [001] weigh each state by its projections on the atoms' spheres, which favour d orbitals.", "layers": 6, "spacings_of_the_top_layers_in_the_bulk_and_here_A": [[2.141, 2.217], [0.807, 0.736], [1.535, 1.589]], "percent_of_the_conductance_by_layer_from_the_top": [["Si2", 23.2], ["Zr", 23.1], ["Si", 3.6], ["Si", 3.6], ["Zr", 23.1], ["Si2", 23.2]]}, "structure_in_r²SCAN": {"repeat_A": [[3.664, 0.0, 0.0], [0.0, 3.689, 0.0]], "currents'_directions": {"[001]": [1.0, 0.0, 0.0], "[100]": [0.0, 1.0, 0.0]}, "atoms_A": [["Si", 0.916, 3.689, 7.46], ["Si", 2.748, 1.844, 7.446], ["Zr", 2.748, 3.689, 9.669], ["Si", 0.916, 1.844, 10.406], ["Si", 2.748, 1.844, 11.994], ["Zr", 0.916, 3.689, 12.731], ["Si", 0.916, 1.844, 14.954], ["Si", 2.748, 3.689, 14.94]]}, "run_times": ["r²SCAN relaxation of a bulk crystal, in VASP, 4 runs (2 to 6 atoms): 14 to 250 s each on 16 vCPUs (AMD EPYC, Intel Xeon).", "r²SCAN bands of a bulk crystal, in VASP (6 atoms): 4,991 s on 32 vCPUs (AMD EPYC).", "PBEsol relaxation of a bulk crystal, in VASP, 4 runs (2 to 6 atoms): 5 to 274 s each on 16 vCPUs (AMD EPYC, Intel Xeon).", "PBEsol bands of a bulk crystal, in VASP (6 atoms): 1,603 s on 32 vCPUs (Intel Xeon).", "RPBE relaxation of a bulk crystal, in VASP, 4 runs (2 to 6 atoms): 10 to 218 s each on 16 vCPUs (AMD EPYC, Intel Xeon).", "RPBE bands of a bulk crystal, in VASP (6 atoms): 1,637 s on 32 vCPUs (AMD EPYC).", "PBEsol bands with spin–orbit coupling of a bulk crystal, in VASP (6 atoms): 8,973 s on 32 vCPUs (Intel Xeon).", "PBEsol relaxation of a film, in VASP, 2 runs (8 atoms): 132 to 254 s each on 16 vCPUs (AMD EPYC, Intel Xeon).", "r²SCAN relaxation of a film, in VASP (8 atoms): 439 s on 16 vCPUs (Intel Xeon).", "r²SCAN single point of a film, in VASP, 2 runs (8 atoms): 575 to 593 s each on 16 vCPUs (AMD EPYC).", "r²SCAN bands of a film, in VASP (8 atoms): 6,287 s on 16 vCPUs (AMD EPYC).", "r²SCAN single point of a bulk crystal, in VASP, 2 runs (2 to 6 atoms): 27 to 560 s each on 16 vCPUs (AMD EPYC).", "PBEsol bands of a film, in VASP (8 atoms): 1,450 s on 16 vCPUs (AMD EPYC).", "PBEsol single point of a bulk crystal, in VASP, 2 runs (2 to 6 atoms): 9 to 187 s each on 16 vCPUs (AMD EPYC, Intel Xeon).", "RPBE bands of a film, in VASP (8 atoms): 2,245 s on 16 vCPUs (AMD EPYC).", "RPBE single point of a bulk crystal, in VASP, 2 runs (2 to 6 atoms): 9 to 213 s each on 16 vCPUs (AMD EPYC).", "PBEsol bands with spin–orbit coupling of a film, in VASP (8 atoms): 8,821 s on 16 vCPUs (AMD EPYC)."]}